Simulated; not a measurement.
{"formula": "CdGeP2", "space_group": "I-42d", "property": "point defect", "of": {"defect": "interstitial H"}, "method": {"name": "DD-RSH-CAM supercell at one k-point, with the atoms held where r²SCAN left them after a search in PBEsol, and corrected for its size", "program": "VASP 6.6.1, with our DFT code for the band gap and the permittivities, and pydefect 0.10.1 for the correction", "known_error": "This sort of defect wasn't checked systematically, but donors' levels deeper than 0.1 eV were 0.4 eV from measured ones on average, and anion vacancies' 0.2 eV."}, "notes": ["Charges from +1 to −1 were calculated, in a supercell of 48 atoms whose images lie 10.6 Å apart. There, at one mean-value k-point, away from Γ, VASP relaxed ten defect structures with PBEsol, and then, with r²SCAN, the best at each charge that the defect held. A relaxation stops, often at its first step in the second functional, once it is predicted to gain under 4 meV more in the first or 8 meV in the second, and that gain is counted. One that runs out of steps may have up to 50 meV left. The size correction (after Kumagai and Oba) uses a static permittivity of 13.2 to 13.3 by axis.", "Only its likeliest places were calculated, so a lower one may have been missed. Only the nearest neighbours are listed, so longer bonds may be left out.", "The remaining notes are on the crystal's structure and ground state.", "The gap in r²SCAN is typically 20 to 30% too narrow, by our tests."], "caution": "Some of these results are doubtful; see the notes after them.", "values": {"host_band_gap_eV": 1.71, "stable_charges": null, "transition_levels": [{"charges": "+1/-1", "above_valence_band_eV": null, "below_conduction_band_eV": null}]}, "structure": {"cell": {"a": 5.76, "c": 10.828}, "sites": [["Cd", "4a", 0, 0, 0], ["Ge", "4b", 0, 0, 0.5], ["P", "8d", 0.2834, 0.25, 0.125]], "relaxed_in": "r²SCAN", "starting_structure": "a measured one from the Crystallography Open Database"}, "ground_state": {"method": "r²SCAN", "program": "our DFT code", "energy_above_hull_meV_per_atom": 0, "magnetic_order": "none"}, "notes_on_the_results": {"notes": ["VASP then ran DD-RSH-CAM on three of the defect's structures and on the perfect cell, with the atoms held. Those are the states that were stable in r²SCAN or might become so, and the hybrid hasn't tested any other charge. The valence-band top is the perfect cell's highest level, moved by r²SCAN's step from its k-point to the true top, and the gap of 1.7 eV is DD-RSH-CAM's by our DFT code. DD-RSH-CAM's share of exact exchange falls from 100% at short range to 9% at long range, which is the inverse of the crystal's electronic permittivity, and is half way between at 0.4 Å.", "As the Fermi level rises through the gap, the defect's charge seems to go from +1 to −1. (+1/−1) isn't settled: at a charge of 0, the search for a trapped electron found only one that has at most a quarter of its orbital on any one atom, and whose depth this method can't give. Whatever that state's energy, the charges +1 and −1 cross 1.45 eV above the valence-band top and 0.26 eV below the conduction-band bottom, so the donor level is at least that deep. The charge of −1 may not be stable at all, since the state at a charge of 0 may lie lower.", "Counting from the valence-band top, the study from r²SCAN's energies, in HSE06's gap of 1.7 eV, has (+1/−1) unsettled at 1.32 eV.", "At a charge of +1, it has 1 P at 1.42 Å. At a charge of −1, it has 1 P at 1.41 Å, and one P atom has moved 0.7 Å towards it.", "These further numbers aren't settled. By DD-RSH-CAM's own states, at +1, 0 and −1, (+1/0) lies 0.10 eV inside the conduction band."]}, "run_times": {"this_property": ["Our DFT code, r²SCAN DFPT permittivity and Born charges with their ground state, 2 runs (8 atoms): 2.7 min (147 k-points, 256-point k-mesh for the field's response in a reduced basis) and 15 min (600 k-points, 1,152-point non-uniform k-mesh for the field's response in a reduced basis) on 16 vCPUs (Intel Xeon).", "Our DFT code, RPA@r²SCAN dielectric matrix at one q-point with its ground state (8 atoms, 4 k-points, 749 empty bands, 150 eV screening cutoff): 12 s on 16 vCPUs (Intel Xeon).", "Our DFT code, DD-RSH-CAM single point (8 atoms, 75 k-points): 20 s on 16 vCPUs (AMD EPYC).", "Our DFT code, DD-RSH-CAM's screened stand-in single point with band energies (8 atoms, 75 k-points, bands at 3 k-points): 85 s on 16 vCPUs (AMD EPYC).", "Our DFT code, r²SCAN single point (8 atoms, 75 k-points): 7 s on 4 vCPUs (Intel Xeon).", "Our DFT code, HSE06 single point with band energies (8 atoms, 75 k-points, bands at 3 k-points): 31 s on 16 vCPUs (AMD EPYC).", "Our DFT code, r²SCAN single point with band energies (8 atoms, 5×5×5 k-mesh, bands at 4 k-points): 11 s on 4 vCPUs (Intel Xeon).", "Our DFT code, r²SCAN DFPT Γ-point phonons, permittivity and Born charges with their ground state (8 atoms, 147 k-points, 256-point k-mesh for the field's response in a reduced basis): 2.2 min on 16 vCPUs (AMD EPYC).", "pydefect, finite-size charge corrections, 17 runs: 2 to 3 s each on 4 vCPUs, summing to 39 s.", "Its runs, timed or not, include those on the perfect crystal, and the semilocal search for the defect's structures."]}}